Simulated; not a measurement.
{"formula": "C7H8OS2", "space_group": "Pca2_1", "property": "band gap", "method": {"name": "HSE06, without phonons or spin–orbit coupling, but for the values that name the coupling", "program": "dft", "known_error": ""}, "values": {"band_gap_eV": 3.63, "gap_type": "direct", "valence_top_at": "Γ", "conduction_bottom_at": "Γ", "least_direct_gap_eV": 3.63, "band_gap_with_spin_orbit_eV": 3.63}, "structure": {"cell": {"a": 10.803, "b": 6.407, "c": 10.273}, "sites": [["C", "4a", 0.0429, 0.2182, 0], ["C", "4a", 0.0633, 0.2375, 0.1465], ["C", "4a", 0.1062, 0.3824, 0.9209], ["C", "4a", 0.1864, 0.1426, 0.1839], ["C", "4a", 0.185, 0.363, 0.5264], ["C", "4a", 0.1983, 0.2327, 0.6283], ["C", "4a", 0.224, 0.4454, 0.9367], ["H", "4a", -0.0104, 0.1559, 0.1987], ["H", "4a", 0.0558, 0.7849, 0.4773], ["H", "4a", 0.0516, 0.452, 0.8438], ["H", "4a", 0.0611, 0.4022, 0.1746], ["H", "4a", 0.0902, 0.4097, 0.5062], ["H", "4a", 0.1138, 0.187, 0.6779], ["H", "4a", 0.1953, 0.1276, 0.2898], ["H", "4a", 0.2588, 0.5626, 0.8693], ["O", "4a", 0.0949, 0.7551, 0.2161], ["S", "4a", 0.1012, 0.9568, 0.9513], ["S", "4a", 0.1845, 0.867, 0.1308]], "relaxed_in": "r²SCAN+rVV10", "starting_structure": "a measured one from the Crystallography Open Database"}, "ground_state": {"method": "r²SCAN+rVV10", "program": "dft", "energy_above_hull_meV_per_atom": 221, "band_gap_eV": 2.83, "magnetic_order": "none"}, "notes_on_the_results": {"notes": ["Spin–orbit coupling doesn't change the gap in r²SCAN on this structure, and so is taken not to change HSE06's.", "The remaining notes are on the crystal's structure and ground state.", "Its volume ends 6% smaller than in the measured structure from which it began. The calculation leaves out thermal and zero-point expansion."]}, "run_times": {"this_property": ["HSE06 single point (72 atoms, 16 k-points): 45 s on 32 vCPUs (Intel Xeon).", "r²SCAN single point, 2 runs (72 atoms): 16 s (54 k-points) and 19 s (16 k-points) on 16 vCPUs.", "r²SCAN single point with band energies, 2 runs (72 atoms, 16 k-points): 10 s (bands at 4 k-points) and 40 s (bands at 47 k-points) on 16 vCPUs.", "r²SCAN+SOC single point with band energies (72 atoms, 16 k-points, with a search for the band edges over many further k-points): 5.4 min on 16 vCPUs (Intel Xeon).", "Together these used 2.2 vCPU-hours.", "Of these, the runs added for a study of the band edges with spin–orbit coupling (methods run: r²SCAN, r²SCAN+SOC) used 1.8 vCPU-hours.", "A calculation may also rest on runs that weren't added for it."]}}